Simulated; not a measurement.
{"formula": "In0.104Ga0.896Se", "space_group": "P6_3/mmc", "property": "random alloy", "of": {"alloy": "In1-xGaxSe", "x": 0.896}, "method": {"name": "r²SCAN+rVV10 on a special quasirandom cell of 96 atoms, at 0 K and without the entropy of mixing; the gap is HSE06's without spin–orbit coupling, self-consistent on one k-point, plus what a dense mesh adds in the end members, and with degenerate band edges averaged", "program": "The DFT code, and icet 4.0 for the arrangement", "known_error": "In our tests on 150 semiconductors to which it gave 1 to 4 eV, HSE06 missed the measured gap by 0.3 eV on average, and was up to about 1 eV too narrow in ionic ones; in 15 alloys, mostly of tetrahedral semiconductors, its bowing was 0.2 eV off on average."}, "notes": ["The gap with spin–orbit coupling is HSE06's, less the 0.02 eV that the coupling takes from the end members' gaps in r²SCAN+rVV10, in proportion.", "The distances are means over each shared site's 4 nearest atoms.", "The formation energy is relative to α-Ga, fcc In and trigonal Se.", "Our list of phases has no other structure of this formula, so none was compared."], "structure": {"cell": {"a": 3.78, "c": 16.24}, "sites": [[{"In": 0.104, "Ga": 0.896}, "4f", "1/3", "2/3", 0.174], ["Se", "4f", "1/3", "2/3", 0.6019]], "relaxed_in": "r²SCAN+rVV10", "starting_structure": "one between the relaxed InSe and GaSe, both begun in the structure of InSe, which is a calculated one from the Materials Project"}, "values": {"band_gap_eV": 1.79, "band_gap_with_spin_orbit_eV": 1.77, "gap_type": "direct", "valence_top_at": "Γ", "conduction_bottom_at": "Γ", "gaps_to_the_conduction_edge_at_other_points_eV": {"M": 1.9, "K": 2.15}, "bowing_at_this_x_eV": 0.23, "end_members_gaps_in_this_structure_eV": {"InSe": 1.2, "GaSe": 1.88}, "mixing_energy_meV_per_atom": 5.3, "interaction_parameter_eV_per_shared_site": 0.114, "formation_energy_eV_per_atom": -0.669, "density_g_per_cm3": 5.07, "volume_Å3_per_atom": 25.12, "volume_above_vegards_law_percent": 0.2, "mean_nearest_neighbour_distances_Å": {"In–Ga": 2.59, "In–Se": 2.63, "Ga–Ga": 2.44, "Ga–Se": 2.46}}, "ground_state": {"method": "r²SCAN+rVV10", "program": "dft", "energy_above_hull_meV_per_atom": 5}, "notes_on_the_results": {"notes": ["The structure is the supercell's average, in InSe's symmetry, and the atoms lie up to 0.21 Å from its sites. A learned potential took the relaxation's first steps, and DFT finished it."]}, "run_times": {"this_property": ["r²SCAN+rVV10 single point, 5 runs (8 atoms): from 8 s (72 k-points, spin-polarised) to 13 s (96 k-points) on 4 vCPUs, summing to 48 s.", "r²SCAN+rVV10 relaxation, 5 runs (8 atoms): from 10 s (72 k-points, 3 steps) to 24 s (243 k-points, 4 steps) on 4 vCPUs, summing to 79 s.", "r²SCAN+rVV10 relaxation, 2 runs: 9 s (8 atoms, 300 k-points, 5 steps) and 4.1 min (96 atoms, 2×2×2 k-mesh, 7 steps) on 16 vCPUs (AMD EPYC).", "r²SCAN+rVV10 single point with band energies, 6 runs (8 atoms): from 5 s (12 k-points, bands at 3 k-points) to 11 s (72 k-points, bands at 56 k-points) on 4 vCPUs, summing to 46 s.", "r²SCAN+rVV10 single point with band energies (96 atoms, 1 k-point, bands at 4 k-points): 45 s on 16 vCPUs (AMD EPYC).", "The learned potential PET-MAD, first guess at the structure, which DFT may not use (8 atoms): 13 s on 4 vCPUs (AMD EPYC).", "The learned potential PET-MAD, relaxations of the shaken end members, with the choice of their supercell (96 atoms): 41 s on 4 vCPUs (AMD EPYC).", "HSE06 single point with band energies, 4 runs (8 atoms, bands at 3 k-points): from 17 s (98 k-points) to 26 s (12 k-points) on 16 vCPUs (AMD EPYC), summing to 82 s.", "icet and the learned potential PET-MAD, search for a special quasirandom structure, and its relaxation to start DFT from (96 atoms): 42 s on 4 vCPUs (AMD EPYC).", "r²SCAN+rVV10+SOC single point with band energies, 2 runs (8 atoms, 12 k-points, bands at 3 k-points): 12 to 14 s each on 4 vCPUs (AMD EPYC).", "HSE06 single point with unfolded bands (96 atoms, 1 k-point, bands at 3 k-points): 55 min on 32 vCPUs (AMD EPYC).", "Together these used 31 vCPU-hours.", "Its runs, timed or not, include those on its pure end members."]}}